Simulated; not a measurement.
{"formula": "NaCeP2S6", "space_group": "P-1", "property": "relaxed structure and formation energy", "method": {"name": "r²SCAN", "program": "dft", "known_error": "On compounds other than oxides and halides in our tests, it missed measured formation enthalpies by 0.06 eV per atom and volumes by 1.6% on average. Its competing phases and elements may have used any of our builds. Put on one zero, their energies agreed within 0.13 meV per atom in nine of ten, but about one magnetic run in fifty ended in another state."}, "notes": ["The hull is built from a list of measured and predicted phases of these elements, in the same method. Most of those were relaxed by a learned potential and then loosely by DFT, which in a few left the potential's cell as it was.", "A label such as P1 counts that element's sites, in the structure's order.", "The formation energy is relative to bcc Na, fcc Ce, black P (measured enthalpies usually start from red P or else from white P, which lies higher) and orthorhombic S₈.", "Our list of phases has no other structure of this formula, so none was compared.", "r²SCAN leaves the 4f electron of trivalent Ce at the Fermi level, which can make an insulator a metal. A partly filled 4f shell has several states in r²SCAN, and a calculation can end in one that is up to 0.1 eV per atom above the lowest.", "r²SCAN can choose the wrong magnetic order, or give one to a crystal that really has none.", "The moment on Ce is the spin alone, without the orbital moment, which opposes the spin and is usually larger."], "caution": "Some of these results are doubtful; see the notes after them.", "structure": {"cell": {"a": 7.051, "b": 7.322, "c": 9.31, "alpha": 87.42, "beta": 87.11, "gamma": 87.46}, "sites": [["Na", "2i", 0.0231, 0.0974, 0.2204], ["Ce", "2i", 0.4848, 0.6159, 0.25], ["P", "2i", 0.1423, 0.5399, 0.5324], ["P", "2i", 0.4362, 0.8935, 0.9373], ["S", "2i", 0.1272, 0.5369, 0.75], ["S", "2i", 0.1909, 0.7856, 0.4362], ["S", "2i", 0.2086, 0.8063, 0.0587], ["S", "2i", 0.3269, 0.3379, 0.4604], ["S", "2i", 0.3557, 0.3099, 0.0628], ["S", "2i", 0.3764, 0.0093, 0.7442]], "relaxed_in": "r²SCAN", "before_relaxation": {"source": "a guess, made by putting other elements into another crystal's structure, and relaxing or resizing it with learned potentials", "space_group": "P-1", "cell": {"a": 7.144, "b": 7.349, "c": 9.37, "alpha": 87.02, "beta": 87.58, "gamma": 87.74}, "sites": [["Na", "2i", 0.0178, 0.0932, 0.2155], ["Ce", "2i", 0.4857, 0.6119, 0.2513], ["P", "2i", 0.1413, 0.5403, 0.5313], ["P", "2i", 0.4386, 0.8938, 0.9373], ["S", "2i", 0.1295, 0.5416, 0.7465], ["S", "2i", 0.1931, 0.7822, 0.4322], ["S", "2i", 0.2148, 0.8051, 0.0563], ["S", "2i", 0.3227, 0.3392, 0.4634], ["S", "2i", 0.3566, 0.307, 0.0625], ["S", "2i", 0.3777, 0.0096, 0.7457]]}}, "values": {"formation_energy_eV_per_atom": -1.109, "energy_above_hull_meV_per_atom": 0, "cohesive_energy_eV_per_atom": 4.06, "band_gap_eV": 1.0, "gap_is_direct": false, "least_direct_gap_eV": 1.01, "density_g_per_cm3": 2.89, "volume_Å3_per_atom": 23.95, "magnetic_order": "ferromagnetic", "kind_of_order_is_decided_in_this_method": false, "net_moment_μB_per_formula_unit": 1.0, "dimensions_of_bonding": 3, "is_polar": false, "nearest_neighbours_Å": {"P–S": 2.01, "Na–S": 2.86, "Ce–S": 2.91}, "neighbours": {"Na": "7 S (6 at 2.86 to 3.20 and 1 at 3.59 Å) [1 more S at 3.72 Å]", "Ce": "8 S at 2.91 to 3.10 Å", "P1 and P2": "3 S at 2.01 to 2.04 Å and 1 P at 2.23 to 2.24 Å", "S1 and S6": "1 P at 2.01 to 2.02 Å, 1 Na at 2.86 to 2.96 Å and 1 Ce at 2.91 to 2.96 Å", "S2": "1 P at 2.01 Å, 1 Ce at 2.91 Å and 2 Na at 3.20 and 3.59 Å", "S3": "1 P at 2.03 Å, 2 Na at 2.89 and 3.17 Å and 1 Ce at 2.97 Å", "S4": "1 P at 2.04 Å and 2 Ce at 2.97 and 3.10 Å", "S5": "1 P at 2.04 Å, 2 Ce at 3.09 and 3.10 Å and 1 Na at 3.14 Å"}, "shortest_distances_of_other_pairs_Å": {"Na–P": 3.62}, "lowest_mixture_of_other_formulas": [{"formula": "CePS4", "space_group": "I4_1/acd", "share_of_atoms": 0.6, "formation_energy_eV_per_atom": -1.276, "structure_is_from": "the Materials Project"}, {"formula": "Na4P2S6", "space_group": "C2/m", "share_of_atoms": 0.3, "formation_energy_eV_per_atom": -1.012, "structure_is_from": "the Materials Project"}, {"formula": "PS", "space_group": "P2_1/c", "share_of_atoms": 0.1, "formation_energy_eV_per_atom": -0.194, "structure_is_by_analogy": true}], "energy_above_that_mixture_meV_per_atom": -21}, "notes_on_the_results": {"notes": ["DFT reaches this structure both by itself and after a learned potential has taken the relaxation's first steps. No distortion of lower symmetry was looked for, except any that an order of spins or orbitals brings, so the crystal may be unstable against one.", "The lowest orders that were compared lie within 1 meV per magnetic atom of each other, so in this method the crystal would order only below about 10 K, if at all, unless other pairs of spins couple more strongly.", "Through its 7 S, Na shares edges with 2 Na, 1 Ce and 2 P, and corners with 6 Ce and 3 P. Through its 8 S, Ce shares edges with 1 Na, 2 Ce and 3 P, and corners with 6 Na and 2 P. Through its 3 S, P1 shares edges with 1 Na and 2 Ce, and a corner with 1 Na. Through its 3 S, P2 shares edges with 1 Na and 1 Ce, and corners with 2 Na and 2 Ce.", "The PS in the mixture lies 30 meV per atom below a measured form, which is in space group C2/c (COD 2106562).", "The relaxed crystal is itself among the listed phases, one built by analogy with a form of NaErP₂S₆.", "The magnetic order is undecided, since the lowest states are too close to rank with confidence.", "The gap depends on the order: in r²SCAN and on the same k-points, another state, with opposed spins and no net moment, has a gap that is 0.06 eV wider.", "The band gap is indirect, from the zone-boundary point k = (0.5, 0, 0.5) to the zone-boundary point k = (0.5, 0.5, 0). Both edges of the gap belong to the majority spin. The least direct gap within one spin lies at the zone-boundary point k = (0.5, 0.5, 0). Here k is in the reciprocal axes of the conventional cell.", "Beside the open 4f shell of trivalent Ce, the gap in r²SCAN usually opens at the 4f levels, and one of this size was typically a third of HSE06's in our tests."]}, "run_times": {"relaxation_and_ground_state": ["The learned potential PET-MAD, first guess at the structure, which DFT may not use (20 atoms): 17 s on 4 vCPUs (AMD EPYC).", "r²SCAN single point, 25 runs (spin-polarised): from 9 s (20 atoms, 24 k-points) to 86 s (20 atoms, 80 k-points) on 16 vCPUs, summing to 9.9 min.", "r²SCAN single point (20 atoms, 18 k-points, light settings): 17 s on 4 vCPUs (Intel Xeon).", "r²SCAN relaxation, 2 runs (20 atoms, spin-polarised): 16 s (18 k-points, 6 steps) and 42 s (48 k-points, 7 steps) on 16 vCPUs (AMD EPYC).", "r²SCAN single point with band energies, 2 runs (20 atoms, 80 k-points, spin-polarised): 40 s (bands at 14 k-points) and 77 s (bands at 89 k-points) on 16 vCPUs (Intel Xeon).", "Together these used 3.5 vCPU-hours."]}}